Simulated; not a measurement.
{"formula": "Ca2Fe2O5", "space_group": "Pnma", "property": "the elastic constants, and the bulk, shear and Young's moduli", "method": {"name": "small strains, starting from the crystal as relaxed in vdW-DF-cx", "program": "VASP 6.6.1", "run_in": "vdW-DF-cx", "as_run": ["VASP strained the relaxed crystal, in vdW-DF-cx."], "in_general": "The cell is strained slightly along each independent direction, its atoms are relaxed, and the elastic constants are read from the stresses, in the ground state's own method and magnetic order. The moduli are Hill's means for a dense polycrystal at 0 K. They say how a perfect crystal gives at first, and nothing of when it yields or breaks. Our DFT code, VASP or ABINIT gives the forces and stresses, and our own scripts fit the constants to them. Outside our DFT code they also relax the atoms, and they correct VASP's stress for its cutoff."}, "notes": ["VASP strained the relaxed crystal, in vdW-DF-cx."], "values": {"bulk_modulus_in_GPa": 129, "shear_modulus_in_GPa": 50, "Young's_modulus_in_GPa": 134}, "structure": {"cell": {"a": 5.399, "b": 14.656, "c": 5.53}, "sites": [["Ca", "8d", 0.029, 0.1092, 0.482], ["Fe", "4a", 0, 0, 0], ["Fe", "4c", 0.0529, 0.25, 0.9392], ["O", "4c", 0.3962, 0.25, 0.869], ["O", "8d", 0.0276, 0.64, 0.9236], ["O", "8d", 0.2259, 0.5188, 0.2727]], "relaxed_in": "vdW-DF-cx", "starting_structure": "a measured one from the Crystallography Open Database"}, "notes_on_the_results": {"notes": ["Elastic constants in GPa (atoms relaxed under strains of about 1%, x along a and y in the plane of a and b): C₁₁ = 187, C₁₂ = 93.6, C₁₃ = 90.8, C₂₂ = 193, C₂₃ = 105, C₃₃ = 200, C₄₄ = 59.9, C₅₅ = 40.5, C₆₆ = 57.3.", "A polycrystal, by Hill's mean: bulk modulus 129 GPa, shear modulus 50.3 GPa, Young's modulus 134 GPa, Poisson's ratio 0.33."]}, "run_times": {"this_calculation": ["The learned potential PET-OMat, finite-difference Hessian to precondition DFT's relaxation, 7 runs (36 atoms): 15 to 20 s each on 4 vCPUs (AMD EPYC), summing to 2.1 min.", "VASP, vdW-DF-cx relaxation in a fixed cell for the elastic constants, 7 runs (36 atoms, 400 k-points, spin-polarised): from 2.7 h (3 steps) to 11 h (7 steps) on 32 vCPUs, summing to 39 h.", "VASP, vdW-DF-cx single point for the elastic constants (36 atoms, 400 k-points, spin-polarised): 90 min on 32 vCPUs (AMD EPYC).", "Together these used 1281 vCPU-hours."]}}